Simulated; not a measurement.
{"formula": "Cs", "space_group": "Cmcm", "property": "Bader charges", "method": {"name": "r²SCAN, with Bader's analysis of the density", "program": "our DFT code", "known_error": "In our tests on over 100 crystals, our DFT code's and VASP's mean charges of an element differed by 0.01 e in the median, and by about 0.3 e at most, in perchlorates, where our DFT code's match a calculation with all the electrons."}, "notes": ["A Bader charge is not an oxidation state: in a salt it's usually smaller, and in an alloy it also counts how the atoms share the space.", "Our own script averages the atoms' charges, and gives any maximum of the density on a bond between two like atoms of a non-metal or metalloid to those atoms.", "Electrons between the atoms, as in an electride, count as an atom's unless the density has a maximum there.", "The remaining notes are on the crystal's structure and ground state.", "The crystal's structure is within 0.1 Å of space group P6_3/mmc."], "values": {"mean_charges_e": {"Cs": 0.0}, "mean_basin_volumes_Å3": {"Cs": 124.5}}, "structure": {"cell": {"a": 5.584, "b": 9.732, "c": 9.162}, "sites": [["Cs", "4c", 0, 0.1652, 0.25]], "relaxed_in": "r²SCAN", "starting_structure": "a calculated one from the Materials Project"}, "ground_state": {"method": "r²SCAN", "program": "our DFT code", "energy_above_hull_meV_per_atom": 0, "magnetic_order": "none"}, "notes_on_the_results": {"notes": ["The remaining notes are on the crystal's structure and ground state.", "The crystal's relaxation began in space group Pbcm with 4 atoms in the primitive cell, and ended within 0.03 Å of the higher symmetry of space group Cmcm."]}, "run_times": {"this_property": ["Our DFT code, r²SCAN single point with Bader charges (4 atoms, 450 k-points): 31 s on 4 vCPUs (AMD EPYC)."]}}